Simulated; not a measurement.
{"formula": "Ti11Rh4Zn9", "space_group": "Cmmm", "property": "plasma frequency and Fermi velocity", "method": {"name": "r²SCAN", "program": "The DFT code and BoltzTraP2 26.3.1", "known_error": "In our tests on 28 metals, its plasma frequencies missed the measured ones by 13% in the median and were mostly too high, most of all in the magnets Fe and FeSn, at 1.7 and 2.6 times the measured."}, "notes": ["BoltzTraP2 interpolated the bands from 1771 irreducible k-points. The sums over the Fermi surface are at 300 K, without spin–orbit coupling. The plasma frequency is Drude's, unscreened. All electrons are taken to have one mean free path λ, which isn't calculated. Correlations that make electrons heavier are left out.", "These are the figures of the magnetic order that is given, and can change much with that order.", "The remaining notes are on the crystal's structure and ground state.", "r²SCAN can give a metal moments that are too large, or that the real one lacks, and can choose the wrong order."], "structure": {"cell": {"a": 12.838, "b": 19.332, "c": 2.987}, "sites": [["Ti", "2a", 0, 0, 0], ["Ti", "4g", 0.2947, 0, 0], ["Ti", "4i", 0, 0.1573, 0], ["Ti", "4i", 0, 0.3641, 0], ["Ti", "8p", 0.2328, 0.1751, 0], ["Rh", "8q", 0.155, 0.3973, 0.5], ["Zn", "2c", 0.5, 0, 0.5], ["Zn", "8q", 0.1037, 0.2609, 0.5], ["Zn", "8q", 0.1403, 0.071, 0.5]], "relaxed_in": "r²SCAN", "starting_structure": "a calculated one from the Alexandria database"}, "values": {"plasma_frequency_eV": 1.89, "rms_fermi_velocity_1e5_m_per_s": 2.03, "resistivity_times_mean_free_path_1e-16_ohm_m2": 32.0, "lowest_plasma_frequency_eV": 1.23, "highest_plasma_frequency_eV": 2.38, "resistivity_times_mean_free_path_along_best_axis_1e-16_ohm_m2": 22.7, "resistivity_times_mean_free_path_along_worst_axis_1e-16_ohm_m2": 58.3, "spin_polarisation_of_current_percent": 0}, "ground_state": {"method": "r²SCAN", "program": "dft", "energy_above_hull_meV_per_atom": 47, "magnetic_order": "ferromagnetic"}, "notes_on_the_results": {"notes": ["The plasma frequency is 2.38 eV along c, 1.87 along a and 1.23 along b, with a root mean square of 1.89.", "The resistivity times λ is 22.7 × 10⁻¹⁶ Ω m² along c, 30.6 along a and 58.3 along b, with a harmonic mean of 32.0.", "The mean plasma frequency is 1.34 eV for the majority spin and 1.33 eV for the minority spin, which add in squares. In these sums the two spins have 0.25 and 0.26 states per eV and atom, with root-mean-square velocities of 2.05 and 2.01 × 10⁵ m/s. With one relaxation time, the current's spin polarisation is 0%."]}, "run_times": {"this_property": ["r²SCAN single point with band energies, 14 runs (24 atoms, 384 k-points, spin-polarised): from 50 s (bands at 108 k-points) to 5.4 min (bands at 320 k-points) on 16 vCPUs, summing to 43 min.", "BoltzTraP2, band interpolation and Boltzmann transport, 5 runs (24 atoms): from 4 s (25 bands, 42 irreducible k-points) to 22 s (27 bands, 1,771 irreducible k-points) on 4 vCPUs (AMD EPYC), summing to 40 s.", "Together these used 11 vCPU-hours."]}}